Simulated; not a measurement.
{"formula": "SrCuScS3", "space_group": "Cmcm", "property": "point defect", "of": {"defect": "Sr vacancy"}, "method": {"name": "HSE06 supercell at one k-point, with the atoms held where r²SCAN left them after a search in PBEsol, and corrected for its size", "program": "VASP 6.6.1, with our DFT code for the band gap and the permittivities, and pydefect 0.10.1 for the correction", "known_error": "This sort of defect wasn't checked systematically, but donors' levels deeper than 0.1 eV were 0.3 eV from measured ones on average, and anion vacancies' 0.5 eV; it binds localised holes less deeply than our study in r²SCAN, by up to 2 eV in the widest gaps."}, "notes": ["Charges from +2 to −2 were calculated, in a supercell of 60 atoms whose images lie 9.7 Å apart. There, at one mean-value k-point, away from Γ, VASP relaxed 26 defect structures with PBEsol, and then, with r²SCAN, the best at each charge that the defect held. A relaxation stops, often at its first step in the second functional, once it is predicted to gain under 4 meV more in the first or 8 meV in the second, and that gain is counted. One that runs out of steps may have up to 50 meV left. The size correction (after Kumagai and Oba) uses a static permittivity of 13 to 21 by axis.", "At a charge of 0 or above, the vacancy's holes can bond the anions around it in many ways. So further starting structures brought those anions together, or moved one towards the empty site. The most promising new structures, if any, were also relaxed in r²SCAN, and count where it finds them clearly lower. A still lower one isn't ruled out.", "The remaining notes are on the crystal's structure and ground state.", "r²SCAN puts Cu's and Ag's filled d levels too high, so such a compound's gap is typically 0.6 to 1.1 eV too narrow, and can close."], "caution": "Some of these results are doubtful; see the notes after them.", "structure": {"cell": {"a": 3.827, "b": 12.906, "c": 9.744}, "sites": [["Sr", "4c", 0, 0.2522, 0.25], ["Cu", "4c", 0, 0.5292, 0.25], ["Sc", "4a", 0, 0, 0], ["S", "4c", 0, 0.9275, 0.25], ["S", "8f", 0, 0.3679, 0.5587]], "relaxed_in": "r²SCAN", "starting_structure": "a calculated one, made by putting other elements into a structure from the Materials Project or the Crystallography Open Database and relaxing it with the learned potential PET-OMat"}, "values": {"host_band_gap_eV": 1.89, "stable_charges": [0, -1, -2], "further_charges_may_be_stable": true, "transition_levels": [{"charges": "0/-1", "above_valence_band_eV": null, "below_conduction_band_eV": null}, {"charges": "-1/-2", "above_valence_band_eV": null, "below_conduction_band_eV": null}]}, "ground_state": {"method": "r²SCAN", "program": "our DFT code", "energy_above_hull_meV_per_atom": 0, "magnetic_order": "none"}, "notes_on_the_results": {"notes": ["VASP then ran HSE06 on two of the defect's structures and on the perfect cell, with the atoms held. Those are the states that were stable in r²SCAN or might become so, and the hybrid hasn't tested any other charge. The valence-band top is the perfect cell's highest level, moved by r²SCAN's step from its k-point to the true top, and the gap of 1.9 eV is HSE06's by our DFT code.", "A carrier is widely spread in the hybrid. In so small a cell its exchange with itself and the size correction then make its level too deep, so that isn't settled. In our tests such acceptors came out 0.15 to 0.35 eV deeper than measured.", "As the Fermi level rises through the gap, the defect's charge goes from 0 to −1, then −2. (0/−1) isn't settled: at a charge of 0, a further hole may well be held like the one before it, but this method can't show by how much. (−1/−2) isn't settled, and came out 0.14 eV above the valence-band top and 1.75 eV below the conduction-band bottom. It isn't known whether the defect can turn positive.", "Counting from the valence-band top, the study from r²SCAN's energies, in the same gap, has (0/−1) not settled; (−1/−2) at 0.26 eV. That study's energy at a charge of −1 isn't plain r²SCAN's, whose self-interaction tends to spread a carrier. The trapped hole's energy is taken from its orbital, as calculated in the same structure without that carrier.", "At a charge of −2, its 8 nearest S (at first 2.96 to 3.36 Å away) move about 0.05 Å outwards, and its 3 nearest Cu (at first 3.46 to 3.57 Å away) move by under 0.05 Å on average. At a charge of −1, with one unpaired electron and 64% of the atoms' spin on one Cu and two S, its 8 nearest S (at first 2.96 to 3.36 Å away) move about 0.05 Å outwards, and its 3 nearest Cu (at first 3.46 to 3.57 Å away) move by under 0.05 Å on average.", "At a charge of −1 a carrier has a wide orbital, which in so small a cell gains up to 0.11 eV too much by exchange with itself, so it may be bound that much less."]}, "run_times": {"this_property": ["Our DFT code, r²SCAN single point (12 atoms, 48 k-points): 9 s on 4 vCPUs (Intel Xeon).", "Our DFT code, HSE06 single point with band energies (12 atoms, 96 k-points, bands at 1 k-point): 73 s on 16 vCPUs (AMD EPYC).", "Our DFT code, r²SCAN single point with band energies (12 atoms, 96 k-points, bands at 4 k-points): 16 s on 4 vCPUs (Intel Xeon).", "Our DFT code, r²SCAN DFPT Γ-point phonons, permittivity and Born charges with their ground state (12 atoms, 96 k-points, further k-points of its own for the field's response): 53 s on 16 vCPUs (AMD EPYC).", "pydefect, finite-size charge corrections, 21 runs: 2 to 4 s each on 4 vCPUs, summing to 49 s.", "Its runs, timed or not, include those on the perfect crystal, and the semilocal search for the defect's structures."]}}